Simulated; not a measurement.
{"formula": "HgCd2S3", "space_group": "Cc", "property": "Seebeck coefficient against doping and temperature", "of": {"carriers": "holes"}, "method": {"name": "Boltzmann equation at a constant relaxation time, on HSE06's bands with spin–orbit coupling, as our own script fitted them to its levels and r²SCAN's", "program": "The DFT code and BoltzTraP2 26.3.1", "known_error": "In our tests on 16 doped crystals with gaps under 1 eV in r²SCAN, it missed 66 measured coefficients by 20 μV/K in the median, and nine in ten by under 70."}, "notes": ["BoltzTraP2 interpolated the bands from 424 k-points that symmetry leaves distinct, and misses further points near the edges by about 3 meV.", "Each mass is that of one parabolic band with as many holes and the same conductivity or Seebeck coefficient.", "The values without an axis are for grains of all orientations side by side. In so low a symmetry the axes are the conductivity's principal ones, which are found anew at each doping and temperature.", "While one sign of carrier conducts, the coefficient depends on how the relaxation time changes with energy, and not on its length. The second set of values has scattering in proportion to the density of states, which in doped crystals missed measurements by more, nearly always falling short, and sometimes had the wrong sign.", "The highest power factor is sought among the dopings of 10¹⁷ to 10²¹ per cm³ that give the coefficient the carriers' own sign, and leave the Fermi level within 0.5 eV of the gap.", "Doping only moves the Fermi level in the static crystal's bands, which is crude at 10²¹ per cm³. Phonon drag and polarons are left out, and whether the crystal can be so doped or so heated isn't calculated.", "The remaining notes are on the crystal's structure and ground state.", "Without spin–orbit coupling, a narrow gap in r²SCAN+rVV10 of a compound of Sb, Te, Hg or Tl can be too wide as well as too narrow."], "caution": "Some of these results are doubtful; see the notes after them.", "structure": {"cell": {"a": 7.182, "b": 12.436, "c": 7.188, "beta": 109.53}, "sites": [["Hg", "4a", 0, 0.0841, 0], ["Cd", "4a", 0.0001, 0.25, 0.5002], ["Cd", "4a", 0.4985, 0.0829, 0.5002], ["S", "4a", 0.3729, 0.4159, 0.123], ["S", "4a", 0.3739, 0.2483, 0.6266], ["S", "4a", 0.3774, 0.0837, 0.1266]], "relaxed_in": "r²SCAN+rVV10", "starting_structure": "a calculated one from the Alexandria database"}, "values": {"net_doping_per_cm3": [1e+18, 1e+19, 1e+20, 1e+21], "seebeck_coefficient_microvolt_per_K": {"300 K": [583, 386, 197, 59], "600 K": [672, 474, 279, 108], "900 K": [722, 524, 328, 144]}, "seebeck_coefficient_with_scattering_by_density_of_states_microvolt_per_K": {"300 K": [516, 322, 152, 35], "600 K": [620, 422, 231, 72], "900 K": [668, 474, 278, 102]}, "seebeck_coefficient_by_axis_microvolt_per_K": {"best conducting": {"300 K": [576, 379, 194, 58], "600 K": [669, 471, 277, 107], "900 K": [720, 522, 326, 144]}, "second": {"300 K": [585, 388, 198, 60], "600 K": [676, 478, 282, 111], "900 K": [726, 528, 331, 146]}, "third": {"300 K": [588, 390, 200, 59], "600 K": [673, 475, 279, 107], "900 K": [721, 523, 326, 141]}}, "conductivity_over_relaxation_time_1e18_per_ohm_m_s": {"300 K": [0.036, 0.36, 3.6, 34], "600 K": [0.035, 0.35, 3.5, 34], "900 K": [0.034, 0.34, 3.4, 32]}, "conductivity_over_relaxation_time_by_axis_1e18_per_ohm_m_s": {"best conducting": {"300 K": [0.039, 0.39, 3.8, 36], "600 K": [0.037, 0.37, 3.7, 35], "900 K": [0.035, 0.35, 3.5, 33]}, "second": {"300 K": [0.034, 0.34, 3.4, 34], "600 K": [0.034, 0.34, 3.4, 34], "900 K": [0.033, 0.33, 3.3, 32]}, "third": {"300 K": [0.034, 0.34, 3.4, 34], "600 K": [0.034, 0.34, 3.4, 33], "900 K": [0.033, 0.33, 3.3, 31]}}, "undoped_seebeck_coefficient_microvolt_per_K": {"900 K": -530}, "undoped_seebeck_coefficient_with_scattering_by_density_of_states_microvolt_per_K": {"900 K": -821}, "undoped_seebeck_coefficient_by_axis_microvolt_per_K": {"best conducting": {"900 K": -520}, "second": {"900 K": -531}, "third": {"900 K": -537}}, "undoped_conductivity_over_relaxation_time_1e18_per_ohm_m_s": {"900 K": 0.00059}, "undoped_conductivity_over_relaxation_time_by_axis_1e18_per_ohm_m_s": {"best conducting": {"900 K": 0.00059}, "second": {"900 K": 0.00058}, "third": {"900 K": 0.00058}}, "undoped_carriers_of_each_sign_per_cm3": {"900 K": 3000000000000000.0}, "fermi_level_below_the_valence_band_top_eV": {"300 K": [-0.1, -0.04, 0.03, 0.18], "600 K": [-0.27, -0.15, -0.02, 0.17], "900 K": [-0.45, -0.27, -0.09, 0.15]}, "conductivity_mass_in_electron_masses": {"300 K": [0.79, 0.79, 0.79, 0.82], "600 K": [0.8, 0.8, 0.81, 0.84], "900 K": [0.83, 0.83, 0.84, 0.88]}, "seebeck_mass_in_electron_masses": {"300 K": [2.0, 2.0, 2.0, 2.0], "600 K": [2.0, 2.0, 2.0, 2.0], "900 K": [2.0, 2.0, 2.0, 1.9]}, "highest_power_factor_over_relaxation_time_1e10_W_per_m_K2_s": {"300 K": 15, "600 K": 41, "900 K": 67}, "doping_at_that_power_factor_per_cm3": {"300 K": 3e+20, "600 K": 6e+20, "900 K": 9e+20}, "seebeck_coefficient_at_that_power_factor_microvolt_per_K": {"300 K": 132, "600 K": 140, "900 K": 155}, "gap_of_these_bands_eV": 1.51}, "ground_state": {"method": "r²SCAN+rVV10", "program": "dft", "energy_above_hull_meV_per_atom": 18, "magnetic_order": "none"}, "notes_on_the_results": {"notes": ["The bands are r²SCAN's, corrected by a fit to HSE06's own levels at 38 k-points. Near the edges the fit misses a point that is left out of it by about 5 meV, on average.", "The bands have a gap of 1.51 eV, against a gap of 0.93 eV in r²SCAN with spin–orbit coupling.", "Within 0.3 eV of their top, the valence bands have maxima at Γ (one valley, shared by 3 bands).", "The undoped values hang on the gap, and the coefficient above all on the assumption that electrons and holes have the same relaxation time. At 900 K they hold only for a perfect crystal, since a real one's defects can outnumber so few carriers. At 900 K the coefficient can be tens of μV/K off, since the sums count no state over 18 kT from the Fermi level. At 300 and 600 K the gap is too wide for the sums to give them."]}, "run_times": {"this_property": ["r²SCAN single point, 2 runs (12 atoms): 10 s (32 k-points) and 32 s (135 k-points) on 4 vCPUs (AMD EPYC).", "r²SCAN single point with band energies (12 atoms, 84 k-points, bands at 150 k-points): 22 s on 16 vCPUs (AMD EPYC).", "r²SCAN single point with band energies (12 atoms, 84 k-points, bands at 5 k-points): 33 s on 4 vCPUs (AMD EPYC).", "r²SCAN+SOC single point with band energies, 9 runs (12 atoms, 4×4×4 k-mesh): from 20 s (bands at 8 k-points) to 76 s (bands at 74 k-points) on 16 vCPUs, summing to 7.3 min.", "Gaussian-process model of a hybrid's correction to the bands, 3 runs: 3 to 5 s each on 4 vCPUs (AMD EPYC), summing to 12 s.", "HSE06+SOC single point with band energies, 3 runs (12 atoms, 18 k-points, light settings): from 99 s to 2.9 min (both of those: bands at 9 k-points) on 32 vCPUs (AMD EPYC), summing to 6.4 min.", "BoltzTraP2, band interpolation and Boltzmann transport (12 atoms, 14 bands, 424 irreducible k-points): 27 s on 4 vCPUs (AMD EPYC).", "BoltzTraP2, band interpolation and search for valleys (12 atoms, 14 bands, 424 irreducible k-points): 21 s on 4 vCPUs (AMD EPYC).", "Together these used 5.6 vCPU-hours."]}}